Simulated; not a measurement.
{"material": "amorphous SiO₂ on AlGaAs₂", "family": "amorphous insulators on silicon, germanium and other cubic channels", "design": {"channel": "AlGaAs2", "host": "Si", "guest": null, "share": 0.5, "nitrogen": 0}, "what": "one periodic stack of amorphous SiO₂ and AlGaAs₂(001), with two interfaces", "formula": "Al24Ga24As40O110Si49", "method": "A stack is periodic, with two abrupt interfaces on AlGaAs₂(001), and has no native oxide, interlayer, hydrogen or fixed charge. Both of the channel's faces end in Al and Ga. The insulator has just enough extra anions to take the electrons of the faces' cut bonds. The channel is an unstrained, ordered cell of eight atoms, and not a random alloy. The insulator was melted and quenched between the faces by the learned potential PET-MAD, with every mass set to 25 u, under restraints that keep the channel whole, its back bonds free of anions, the anions apart and the film unpolarised. Then r²SCAN relaxed it for up to about eight steps at one k-point, with the channel's inner planes held, and lined up the two sides by the potentials at their atoms. The insulator's edges are medians over 6 cells of the glass alone, which PET-MAD quenched and r²SCAN relaxed. They are from PBE0 with 1/ε∞ of exact exchange, in one snapshot of PET-MAD's zero-point and 300 K vibrations. The channel's edges are HSE06's at r²SCAN's lattice, with the valence edge raised as spin–orbit coupling raises r²SCAN's. The code is our DFT code, but for the channel's lattice and spin–orbit shift and the glass's ε∞, which are VASP's.", "check_against_measurements": {"summary": "This method failed its check, against internal photoemission from one group on 12 channels and photoemission from seven groups on silicon. Between channels, a change in the insulator's conduction edge over the channel's valence edge was 0.68 eV off (root mean square), where 0.5 was allowed and predicting no change gives 0.70. A change of insulator was 0.69 eV off for electrons, against 0.64, and 0.87 for holes, against 0.92. Without silica, both were about twice as far off as predicting no change. Against internal photoemission, the conduction edges of insulators other than silica lay 0.5 eV too low on silicon, on average, and 0.5 eV too high on germanium. Barriers for holes were 0.7 eV too high on average, and Al₂O₃'s and HfO₂'s on silicon 0.9 to 2.3 eV too high. Nine of the alloy channels weren't compared, SiGe among them. The channel's gap, which the barrier for electrons subtracts, is unchecked, as are the density, the permittivity and the bonds.", "properties": {}}, "caveats": ["The potential feels no long-range field, and it sets where the ions near the interface end up, and so the interface's dipole. Melting eight pairs again in r²SCAN moved their mean barriers by up to 0.7 eV, and the standard errors leave that out.", "A stack has a gap if r²SCAN gives it over 0.3 eV at its one k-point. The others are averaged in, and the mean is unsound if they are the majority.", "By our own rule, a cell is partly crystallised if its cations' strongest Bragg peak is over half a perfect crystal's. Glassy ones have 0.15 to 0.4 of it, and some lie between.", "The hybrid's gaps of these glasses can miss those of real films by about 2 eV either way. Silica's is 9.9 eV against a measured 8.9 (Afanas'ev and Stesmans, 2000)."], "this_stack": {"electron_barrier_ev": 2.018, "hole_barrier_ev": 6.076, "r2scan_gap_at_one_k_point_ev": 1.594}, "mean_of_all_stacks": {"electron_barrier_ev": 2.857, "hole_barrier_ev": 5.237, "percent_with_a_gap": 90.0}, "partly_crystallised": false, "strongest_bragg_peak_of_the_cations": 0.201, "mean_atom_of_the_channel_faces": {"bonds_to_insulator_anions": 2.0, "bonds_to_insulator_cations": 0.125, "bonds_along_the_face": 0.0, "share_with_under_four_bonds": 0.062}, "largest_force_left_ev_angstrom": 0.093, "quench_ps": 13.8, "structure_from_learned_potential": {"lattice_angstrom": [[11.347, 0.0, 0.0], [0.0, 11.347, 0.0], [0.0, 0.0, 33.065]], "sites_fractional": [["Al", 0.9827, 0.9469, 0.4349], ["Ga", 0.2356, 0.2482, 0.4259], ["Al", 0.0367, 0.5422, 0.4342], ["Ga", 0.2506, 0.7199, 0.4174], ["Al", 0.5282, 0.0385, 0.4399], ["Ga", 0.7499, 0.2229, 0.4335], ["Al", 0.5391, 0.5315, 0.4336], ["Ga", 0.7499, 0.7506, 0.4218], ["As", 0.1035, 0.3761, 0.387], ["As", 0.3791, 0.1241, 0.3898], ["As", 0.1248, 0.8682, 0.3851], ["As", 0.3915, 0.6017, 0.3813], ["As", 0.6384, 0.3755, 0.3921], ["As", 0.8835, 0.106, 0.3908], ["As", 0.6152, 0.8855, 0.3891], ["As", 0.8841, 0.624, 0.3861], ["Al", 0.9929, 0.2433, 0.3448], ["Ga", 0.2521, 0.0019, 0.3454], ["Al", 0.0003, 0.751, 0.3418], ["Ga", 0.245, 0.4876, 0.3441], ["Al", 0.5021, 0.2545, 0.3468], ["Ga", 0.7499, 0.9983, 0.3449], ["Al", 0.4992, 0.75, 0.344], ["Ga", 0.7515, 0.4976, 0.3447], ["As", 0.1246, 0.125, 0.3003], ["As", 0.3754, 0.375, 0.3003], ["As", 0.1246, 0.625, 0.3003], ["As", 0.3754, 0.875, 0.3003], ["As", 0.6246, 0.125, 0.3003], ["As", 0.8754, 0.375, 0.3003], ["As", 0.6246, 0.625, 0.3003], ["As", 0.8754, 0.875, 0.3003], ["Al", 0.0, 0.0, 0.2574], ["Ga", 0.25, 0.25, 0.2574], ["Al", 0.0, 0.5, 0.2574], ["Ga", 0.25, 0.75, 0.2574], ["Al", 0.5, 0.0, 0.2574], ["Ga", 0.75, 0.25, 0.2574], ["Al", 0.5, 0.5, 0.2574], ["Ga", 0.75, 0.75, 0.2574], ["As", 0.1246, 0.375, 0.2145], ["As", 0.3754, 0.125, 0.2145], ["As", 0.1246, 0.875, 0.2145], ["As", 0.3754, 0.625, 0.2145], ["As", 0.6246, 0.375, 0.2145], ["As", 0.8754, 0.125, 0.2145], ["As", 0.6246, 0.875, 0.2145], ["As", 0.8754, 0.625, 0.2145], ["Al", 0.0, 0.25, 0.1716], ["Ga", 0.25, 0.0, 0.1716], ["Al", 0.0, 0.75, 0.1716], ["Ga", 0.25, 0.5, 0.1716], ["Al", 0.5, 0.25, 0.1716], ["Ga", 0.75, 0.0, 0.1716], ["Al", 0.5, 0.75, 0.1716], ["Ga", 0.75, 0.5, 0.1716], ["As", 0.1246, 0.125, 0.1287], ["As", 0.3754, 0.375, 0.1287], ["As", 0.1246, 0.625, 0.1287], ["As", 0.3754, 0.875, 0.1287], ["As", 0.6246, 0.125, 0.1287], ["As", 0.8754, 0.375, 0.1287], ["As", 0.6246, 0.625, 0.1287], ["As", 0.8754, 0.875, 0.1287], ["Al", 0.0073, 0.9922, 0.0856], ["Ga", 0.2481, 0.2528, 0.0878], ["Al", 0.0011, 0.4999, 0.0879], ["Ga", 0.2563, 0.7436, 0.0835], ["Al", 0.5014, 0.9979, 0.087], ["Ga", 0.7517, 0.2523, 0.0866], ["Al", 0.5005, 0.5027, 0.0862], ["Ga", 0.7466, 0.7507, 0.0851], ["As", 0.1176, 0.3679, 0.0462], ["As", 0.3862, 0.1399, 0.0467], ["As", 0.1304, 0.8746, 0.0381], ["As", 0.3901, 0.6263, 0.0407], ["As", 0.6408, 0.3933, 0.0455], ["As", 0.8808, 0.1193, 0.0457], ["As", 0.6053, 0.861, 0.0407], ["As", 0.8836, 0.6286, 0.0464], ["Al", 0.9836, 0.2569, 0.0004], ["Ga", 0.2824, 0.9978, 0.0064], ["Al", 0.014, 0.7216, 0.9979], ["Ga", 0.2475, 0.491, 0.0077], ["Al", 0.5357, 0.252, 0.008], ["Ga", 0.7164, 0.0221, 0.0174], ["Al", 0.4584, 0.7822, 0.9811], ["Ga", 0.7988, 0.484, 1.0], ["O", 0.8565, 0.0664, 0.6106], ["O", 0.5301, 0.5531, 0.6474], ["O", 0.0903, 0.5818, 0.5401], ["O", 0.1389, 0.8209, 0.5698], ["Si", 0.9199, 0.9789, 0.6425], ["Si", 0.0955, 0.5872, 0.8818], ["O", 0.2647, 0.0794, 0.952], ["O", 0.3702, 0.6095, 0.8587], ["Si", 0.892, 0.1084, 0.803], ["O", 0.8707, 0.8516, 0.4602], ["O", 0.8606, 0.5747, 0.549], ["O", 0.414, 0.9389, 0.9705], ["O", 0.9564, 0.6002, 0.8904], ["O", 0.6227, 0.2285, 0.8384], ["O", 0.3544, 0.1233, 0.6669], ["Si", 0.3649, 0.4083, 0.4846], ["O", 0.679, 0.8418, 0.8097], ["O", 0.4578, 0.1287, 0.5679], ["Si", 0.5861, 0.1774, 0.9393], ["O", 0.3464, 0.8896, 0.5799], ["O", 0.9337, 0.7419, 0.9547], ["O", 0.1496, 0.6333, 0.4467], ["Si", 0.2375, 0.7647, 0.6747], ["Si", 0.8637, 0.6509, 0.9248], ["O", 0.9017, 0.6925, 0.6827], ["Si", 0.5985, 0.3398, 0.8089], ["O", 0.5163, 0.7391, 0.5989], ["Si", 0.913, 0.2618, 0.5176], ["O", 0.1451, 0.6115, 0.8364], ["O", 0.4484, 0.9201, 0.6978], ["Si", 0.9698, 0.5161, 0.5246], ["O", 0.6633, 0.0213, 0.5703], ["O", 0.806, 0.0164, 0.7797], ["O", 0.1456, 0.4624, 0.8982], ["O", 0.2565, 0.3247, 0.9645], ["O", 0.8002, 0.5491, 0.9506], ["O", 0.5419, 0.1336, 0.7094], ["O", 0.5918, 0.3004, 0.539], ["O", 0.8421, 0.2751, 0.4774], ["O", 0.3883, 0.4073, 0.8937], ["O", 0.2126, 0.2679, 0.6301], ["O", 0.4688, 0.9693, 0.4816], ["Si", 0.5511, 0.8266, 0.7112], ["O", 0.0242, 0.0561, 0.8056], ["Si", 0.2361, 0.905, 0.5479], ["O", 0.717, 0.791, 0.5128], ["O", 0.6355, 0.133, 0.4549], ["O", 0.2169, 0.2547, 0.8998], ["O", 0.6407, 0.6457, 0.4565], ["O", 0.5232, 0.4401, 0.8312], ["O", 0.0239, 0.043, 0.6688], ["O", 0.1345, 0.6266, 0.9874], ["Si", 0.4717, 0.0487, 0.6787], ["O", 0.2884, 0.7362, 0.7189], ["O", 0.7259, 0.3906, 0.794], ["Si", 0.5883, 0.2587, 0.7252], ["O", 0.5243, 0.293, 0.9573], ["O", 0.3908, 0.2755, 0.5039], ["O", 0.1585, 0.0407, 0.7382], ["Si", 0.6143, 0.7012, 0.907], ["O", 0.1282, 0.677, 0.6711], ["O", 0.1921, 0.0382, 0.5401], ["O", 0.3682, 0.3814, 0.6542], ["O", 0.5026, 0.7263, 0.7423], ["O", 0.8389, 0.1316, 0.8481], ["O", 0.1793, 0.1815, 0.4727], ["Si", 0.7365, 0.5589, 0.5704], ["Si", 0.471, 0.4651, 0.6787], ["O", 0.2142, 0.4811, 0.5953], ["O", 0.8364, 0.9173, 0.6771], ["Si", 0.8942, 0.8158, 0.7066], ["O", 0.4865, 0.0947, 0.9185], ["O", 0.6256, 0.1263, 0.986], ["O", 0.5306, 0.2902, 0.7689], ["O", 0.7183, 0.6387, 0.6113], ["Si", 0.2958, 0.2498, 0.6695], ["Si", 0.2293, 0.6536, 0.9497], ["O", 0.8808, 0.4326, 0.7364], ["O", 0.3142, 0.6595, 0.5645], ["O", 0.3178, 0.752, 0.9631], ["Si", 0.2768, 0.6611, 0.8263], ["O", 0.3961, 0.3411, 0.5793], ["O", 0.2724, 0.2811, 0.7156], ["Si", 0.5882, 0.8945, 0.8426], ["Si", 0.3808, 0.6507, 0.7403], ["O", 0.4051, 0.5296, 0.7152], ["O", 0.8454, 0.9862, 0.5287], ["O", 0.8267, 0.7973, 0.7492], ["O", 0.2807, 0.4712, 0.5183], ["O", 0.6995, 0.1817, 0.9106], ["O", 0.5667, 0.5698, 0.8954], ["O", 0.0403, 0.28, 0.7086], ["Si", 0.7984, 0.0617, 0.5658], ["O", 0.9329, 0.7854, 0.5398], ["O", 0.0681, 0.182, 0.9654], ["O", 0.2513, 0.0306, 0.8142], ["Si", 0.3754, 0.7558, 0.594], ["Si", 0.2624, 0.3946, 0.9168], ["O", 0.6108, 0.7587, 0.6728], ["O", 0.8036, 0.211, 0.5543], ["O", 0.162, 0.2295, 0.7813], ["Si", 0.6165, 0.6914, 0.5039], ["Si", 0.7396, 0.8934, 0.7693], ["O", 0.9955, 0.6584, 0.6079], ["O", 0.1609, 0.6887, 0.9094], ["O", 0.0229, 0.8642, 0.7203], ["Si", 0.4568, 0.2559, 0.5452], ["O", 0.7319, 0.4226, 0.587], ["O", 0.5392, 0.0235, 0.6368], ["Si", 0.0081, 0.7801, 0.581], ["O", 0.3308, 0.7335, 0.6402], ["Si", 0.3772, 0.0107, 0.9282], ["O", 0.2044, 0.9031, 0.6741], ["Si", 0.568, 0.0933, 0.5962], ["Si", 0.8107, 0.3302, 0.7602], ["Si", 0.405, 0.8434, 0.4832], ["O", 0.482, 0.4862, 0.4795], ["O", 0.8722, 0.3479, 0.9911], ["O", 0.6344, 0.5889, 0.538], ["O", 0.9535, 0.5199, 0.4773], ["O", 0.3272, 0.9532, 0.8876], ["Si", 0.2256, 0.5547, 0.5517], ["O", 0.5559, 0.7983, 0.8765], ["Si", 0.0036, 0.6299, 0.6556], ["Si", 0.1508, 0.0859, 0.7851], ["O", 0.0542, 0.9833, 0.4787], ["Si", 0.192, 0.2066, 0.9444], ["O", 0.293, 0.5235, 0.9509], ["O", 0.379, 0.7956, 0.4393], ["O", 0.7555, 0.7161, 0.9014], ["Si", 0.1144, 0.0918, 0.5017], ["O", 0.5579, 0.3645, 0.6941], ["O", 0.0078, 0.1612, 0.5258], ["O", 0.6392, 0.9124, 0.7355], ["Si", 0.3279, 0.9315, 0.8379], ["O", 0.2728, 0.8035, 0.8293], ["O", 0.8985, 0.2364, 0.7814], ["O", 0.7295, 0.2541, 0.7295], ["O", 0.998, 0.4911, 0.6689], ["Si", 0.2905, 0.372, 0.6083], ["O", 0.9675, 0.8751, 0.6146], ["O", 0.5727, 0.7331, 0.9523], ["O", 0.3071, 0.3855, 0.4422], ["Si", 0.1509, 0.3051, 0.7402], ["Si", 0.1037, 0.967, 0.7006], ["O", 0.4638, 0.9375, 0.8231], ["O", 0.9647, 0.3782, 0.5391], ["Si", 0.6905, 0.2959, 0.5732], ["O", 0.4895, 0.7507, 0.5088], ["O", 0.2788, 0.8477, 0.5064], ["Si", 0.4636, 0.5061, 0.8697], ["Si", 0.5953, 0.6758, 0.633], ["O", 0.6377, 0.2163, 0.6098], ["O", 0.6505, 0.0069, 0.8633], ["Si", 0.8443, 0.853, 0.5093], ["Si", 0.704, 0.1376, 0.8634], ["O", 0.3275, 0.6163, 0.7834], ["Si", 0.0023, 0.4211, 0.7112], ["O", 0.1167, 0.4463, 0.7424]]}, "structure_after_r2scan": {"lattice_angstrom": [[11.347, 0.0, 0.0], [0.0, 11.347, 0.0], [0.0, 0.0, 33.065]], "sites_fractional": [["Al", 0.9806, 0.9498, 0.4326], ["Ga", 0.2331, 0.25, 0.4241], ["Al", 0.0343, 0.544, 0.4307], ["Ga", 0.2489, 0.724, 0.415], ["Al", 0.5251, 0.0405, 0.4378], ["Ga", 0.748, 0.2255, 0.4307], ["Al", 0.538, 0.5328, 0.4312], ["Ga", 0.7488, 0.754, 0.4193], ["As", 0.102, 0.3765, 0.3858], ["As", 0.3765, 0.1257, 0.3891], ["As", 0.123, 0.8713, 0.3839], ["As", 0.3907, 0.6041, 0.3807], ["As", 0.6377, 0.3769, 0.3909], ["As", 0.8823, 0.1075, 0.3897], ["As", 0.614, 0.8876, 0.388], ["As", 0.8812, 0.6261, 0.3845], ["Al", 0.9923, 0.2427, 0.3438], ["Ga", 0.252, 0.0028, 0.3445], ["Al", 0.0004, 0.7522, 0.341], ["Ga", 0.2449, 0.4877, 0.3436], ["Al", 0.501, 0.2546, 0.3463], ["Ga", 0.7498, 0.9986, 0.3441], ["Al", 0.4994, 0.7506, 0.3434], ["Ga", 0.7509, 0.4981, 0.3435], ["As", 0.1246, 0.125, 0.3003], ["As", 0.3754, 0.375, 0.3003], ["As", 0.1246, 0.625, 0.3003], ["As", 0.3754, 0.875, 0.3003], ["As", 0.6246, 0.125, 0.3003], ["As", 0.8754, 0.375, 0.3003], ["As", 0.6246, 0.625, 0.3003], ["As", 0.8754, 0.875, 0.3003], ["Al", 0.0, 0.0, 0.2574], ["Ga", 0.25, 0.25, 0.2574], ["Al", 0.0, 0.5, 0.2574], ["Ga", 0.25, 0.75, 0.2574], ["Al", 0.5, 0.0, 0.2574], ["Ga", 0.75, 0.25, 0.2574], ["Al", 0.5, 0.5, 0.2574], ["Ga", 0.75, 0.75, 0.2574], ["As", 0.1246, 0.375, 0.2145], ["As", 0.3754, 0.125, 0.2145], ["As", 0.1246, 0.875, 0.2145], ["As", 0.3754, 0.625, 0.2145], ["As", 0.6246, 0.375, 0.2145], ["As", 0.8754, 0.125, 0.2145], ["As", 0.6246, 0.875, 0.2145], ["As", 0.8754, 0.625, 0.2145], ["Al", 0.0, 0.25, 0.1716], ["Ga", 0.25, 0.0, 0.1716], ["Al", 0.0, 0.75, 0.1716], ["Ga", 0.25, 0.5, 0.1716], ["Al", 0.5, 0.25, 0.1716], ["Ga", 0.75, 0.0, 0.1716], ["Al", 0.5, 0.75, 0.1716], ["Ga", 0.75, 0.5, 0.1716], ["As", 0.1246, 0.125, 0.1287], ["As", 0.3754, 0.375, 0.1287], ["As", 0.1246, 0.625, 0.1287], ["As", 0.3754, 0.875, 0.1287], ["As", 0.6246, 0.125, 0.1287], ["As", 0.8754, 0.375, 0.1287], ["As", 0.6246, 0.625, 0.1287], ["As", 0.8754, 0.875, 0.1287], ["Al", 0.0036, 0.996, 0.0856], ["Ga", 0.2466, 0.2541, 0.0874], ["Al", 0.9992, 0.5008, 0.0868], ["Ga", 0.2525, 0.7464, 0.0838], ["Al", 0.5014, 0.9976, 0.0866], ["Ga", 0.7488, 0.2537, 0.0866], ["Al", 0.5009, 0.5033, 0.0849], ["Ga", 0.747, 0.7497, 0.0851], ["As", 0.1133, 0.3655, 0.044], ["As", 0.3828, 0.1378, 0.0455], ["As", 0.1217, 0.8733, 0.0373], ["As", 0.385, 0.6295, 0.0388], ["As", 0.6382, 0.3897, 0.0424], ["As", 0.877, 0.1224, 0.0446], ["As", 0.6027, 0.8565, 0.0403], ["As", 0.8793, 0.626, 0.0437], ["Al", 0.9789, 0.2535, 0.9973], ["Ga", 0.275, 0.9954, 0.0072], ["Al", 0.0067, 0.7225, 0.9948], ["Ga", 0.2383, 0.4984, 0.0077], ["Al", 0.5298, 0.2469, 0.0058], ["Ga", 0.716, 0.0158, 0.0175], ["Al", 0.4534, 0.7728, 0.9793], ["Ga", 0.7952, 0.4786, 0.9968], ["O", 0.8571, 0.0727, 0.6071], ["O", 0.5254, 0.5483, 0.6457], ["O", 0.0842, 0.5861, 0.5365], ["O", 0.1303, 0.8212, 0.5671], ["Si", 0.9142, 0.9835, 0.6398], ["Si", 0.083, 0.5762, 0.8795], ["O", 0.2568, 0.0703, 0.9504], ["O", 0.3583, 0.6045, 0.8565], ["Si", 0.8782, 0.1053, 0.8002], ["O", 0.8669, 0.8551, 0.4574], ["O", 0.8527, 0.58, 0.5435], ["O", 0.3984, 0.9261, 0.9708], ["O", 0.9438, 0.589, 0.8875], ["O", 0.6134, 0.2263, 0.838], ["O", 0.3413, 0.1245, 0.663], ["Si", 0.3629, 0.411, 0.4819], ["O", 0.6588, 0.836, 0.8046], ["O", 0.4562, 0.1313, 0.5657], ["Si", 0.5782, 0.1602, 0.939], ["O", 0.3379, 0.8891, 0.5793], ["O", 0.9268, 0.735, 0.9507], ["O", 0.1474, 0.6345, 0.4432], ["Si", 0.2257, 0.7635, 0.6725], ["Si", 0.8527, 0.6444, 0.922], ["O", 0.8895, 0.6977, 0.6786], ["Si", 0.5871, 0.3393, 0.8098], ["O", 0.5068, 0.734, 0.5965], ["Si", 0.9096, 0.2651, 0.5154], ["O", 0.1315, 0.6034, 0.8336], ["O", 0.4344, 0.9188, 0.6929], ["Si", 0.9644, 0.5193, 0.521], ["O", 0.6603, 0.0244, 0.5703], ["O", 0.7905, 0.0152, 0.7765], ["O", 0.1343, 0.4504, 0.8939], ["O", 0.2482, 0.3101, 0.9612], ["O", 0.7819, 0.5485, 0.9479], ["O", 0.5171, 0.1338, 0.7109], ["O", 0.586, 0.3054, 0.5366], ["O", 0.8411, 0.2769, 0.4747], ["O", 0.3745, 0.4003, 0.8915], ["O", 0.202, 0.2691, 0.6263], ["O", 0.4669, 0.9745, 0.4805], ["Si", 0.537, 0.8269, 0.7078], ["O", 0.0098, 0.0511, 0.8006], ["Si", 0.2296, 0.9061, 0.5466], ["O", 0.7091, 0.7978, 0.5089], ["O", 0.6332, 0.1355, 0.4515], ["O", 0.2036, 0.2432, 0.8966], ["O", 0.6384, 0.6482, 0.4535], ["O", 0.5165, 0.4423, 0.8317], ["O", 0.0186, 0.0454, 0.6663], ["O", 0.1353, 0.6372, 0.985], ["Si", 0.4576, 0.0511, 0.6772], ["O", 0.2689, 0.735, 0.7175], ["O", 0.7129, 0.3881, 0.7923], ["Si", 0.5679, 0.2577, 0.7264], ["O", 0.5136, 0.2776, 0.9542], ["O", 0.3865, 0.2781, 0.5015], ["O", 0.1525, 0.0374, 0.7359], ["Si", 0.6071, 0.6994, 0.9059], ["O", 0.1175, 0.6764, 0.6653], ["O", 0.1871, 0.0397, 0.5385], ["O", 0.3554, 0.3837, 0.6514], ["O", 0.4859, 0.7277, 0.7384], ["O", 0.8279, 0.13, 0.8451], ["O", 0.1745, 0.1853, 0.4714], ["Si", 0.7313, 0.5641, 0.5669], ["Si", 0.458, 0.4653, 0.6771], ["O", 0.2052, 0.4809, 0.5912], ["O", 0.8272, 0.9232, 0.6736], ["Si", 0.8814, 0.8199, 0.7033], ["O", 0.4831, 0.0718, 0.918], ["O", 0.6212, 0.1176, 0.9854], ["O", 0.5144, 0.2921, 0.7701], ["O", 0.7104, 0.6406, 0.6084], ["Si", 0.2819, 0.2505, 0.6664], ["Si", 0.2248, 0.6468, 0.9454], ["O", 0.8615, 0.4269, 0.7322], ["O", 0.3062, 0.6611, 0.5624], ["O", 0.3311, 0.7327, 0.9505], ["Si", 0.2628, 0.6559, 0.8252], ["O", 0.3879, 0.342, 0.5768], ["O", 0.2556, 0.2826, 0.712], ["Si", 0.5742, 0.8887, 0.8399], ["Si", 0.3643, 0.6517, 0.7386], ["O", 0.3878, 0.5336, 0.7116], ["O", 0.8361, 0.9928, 0.5249], ["O", 0.8111, 0.7992, 0.7449], ["O", 0.2757, 0.4762, 0.5143], ["O", 0.6904, 0.1672, 0.9094], ["O", 0.55, 0.5694, 0.8969], ["O", 0.0263, 0.2793, 0.7047], ["Si", 0.794, 0.0665, 0.5632], ["O", 0.9242, 0.7918, 0.5374], ["O", 0.058, 0.1711, 0.9625], ["O", 0.2376, 0.0249, 0.8125], ["Si", 0.3664, 0.7549, 0.593], ["Si", 0.2488, 0.3832, 0.9153], ["O", 0.5996, 0.7589, 0.6698], ["O", 0.7972, 0.2149, 0.5511], ["O", 0.1485, 0.2254, 0.778], ["Si", 0.6111, 0.6955, 0.5004], ["Si", 0.7232, 0.8929, 0.7661], ["O", 0.9807, 0.6593, 0.6044], ["O", 0.15, 0.6783, 0.9059], ["O", 0.0112, 0.8649, 0.7168], ["Si", 0.4519, 0.2585, 0.5429], ["O", 0.7297, 0.4275, 0.5828], ["O", 0.5347, 0.0347, 0.6367], ["Si", 0.999, 0.7825, 0.5787], ["O", 0.3236, 0.7311, 0.6393], ["Si", 0.3668, 0.9972, 0.9283], ["O", 0.193, 0.9017, 0.6707], ["Si", 0.5649, 0.0993, 0.5953], ["Si", 0.7943, 0.3262, 0.7582], ["Si", 0.3998, 0.8502, 0.4808], ["O", 0.481, 0.4873, 0.4771], ["O", 0.8783, 0.3519, 0.9829], ["O", 0.6284, 0.5945, 0.535], ["O", 0.9508, 0.5207, 0.4737], ["O", 0.314, 0.9465, 0.8865], ["Si", 0.2189, 0.5568, 0.5483], ["O", 0.547, 0.7914, 0.8734], ["Si", 0.99, 0.6311, 0.6524], ["Si", 0.1395, 0.0816, 0.7831], ["O", 0.0501, 0.987, 0.4767], ["Si", 0.182, 0.1948, 0.9417], ["O", 0.2731, 0.5105, 0.9488], ["O", 0.3702, 0.8122, 0.436], ["O", 0.7473, 0.7091, 0.8964], ["Si", 0.1099, 0.0948, 0.5002], ["O", 0.5367, 0.3606, 0.6941], ["O", 0.0033, 0.1641, 0.5246], ["O", 0.6254, 0.9141, 0.7311], ["Si", 0.3136, 0.9258, 0.8373], ["O", 0.2581, 0.7987, 0.8271], ["O", 0.885, 0.2316, 0.7771], ["O", 0.7093, 0.251, 0.7282], ["O", 0.9828, 0.493, 0.6667], ["Si", 0.2811, 0.3731, 0.6053], ["O", 0.9598, 0.8776, 0.6123], ["O", 0.5757, 0.7426, 0.9506], ["O", 0.3084, 0.3869, 0.4391], ["Si", 0.1346, 0.3031, 0.7377], ["Si", 0.0951, 0.9665, 0.6984], ["O", 0.4485, 0.9323, 0.8213], ["O", 0.9597, 0.3824, 0.5366], ["Si", 0.686, 0.3008, 0.5703], ["O", 0.4824, 0.7513, 0.504], ["O", 0.2751, 0.851, 0.5051], ["Si", 0.4506, 0.5032, 0.8704], ["Si", 0.5867, 0.673, 0.6308], ["O", 0.6342, 0.2232, 0.6074], ["O", 0.6429, 0.0016, 0.8571], ["Si", 0.8372, 0.8588, 0.5063], ["Si", 0.6939, 0.132, 0.862], ["O", 0.3139, 0.6147, 0.7815], ["Si", 0.9855, 0.4196, 0.7086], ["O", 0.0983, 0.4436, 0.7403]]}, "definitions": "The barrier for holes is the channel's valence edge less the insulator's, and that for electrons is the insulator's conduction edge less the channel's. By our own rule, the glass's valence edge passes over one filled level for every 20 anions, which in oxides usually puts it 0.2 to 0.7 eV under the highest, and with nitrogen can put it further. Its conduction edge passes over up to as many empty levels that are spread over fewer than ten atoms.", "run_times": ["r²SCAN and HSE06 on the channel's crystal in our DFT code (8 atoms): 41 s on 16 vCPUs (AMD EPYC).", "melt, quench and vibrations of the glass with PET-MAD, 6 runs (117 atoms): 2,438 to 2,602 s each on 4 vCPUs (AMD EPYC).", "r²SCAN relaxation of the glass in our DFT code, 6 runs (117 atoms): 114 to 294 s each on 16 vCPUs (AMD EPYC, Intel Xeon).", "levels of the glass in our DFT code, once with HSE06 and twice with dielectric-dependent PBE0, 6 runs (117 atoms): 205 to 374 s each on 16 vCPUs (AMD EPYC, Intel Xeon).", "melt and quench of the insulator on the channel with PET-MAD, 10 runs (247 atoms): 1,276 to 3,671 s each on 16 vCPUs (AMD EPYC).", "r²SCAN relaxation of the stack in our DFT code, 10 runs (247 atoms): 168 to 599 s each on 16 vCPUs (AMD EPYC, Intel Xeon)."]}